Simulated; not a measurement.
{"formula": "BaAg2GeSe2S2", "space_group": "C2", "property": "lattice thermal conductivity", "of": {"temperature_K": 600}, "method": {"name": "the phonons' Boltzmann equation with three-phonon, four-phonon and isotope scattering, and wave-like tunnelling between branches, on forces from r²SCAN+rVV10", "program": "The DFT code, phono3py 4.13 and FourPhonon 1.3, with our own scripts for the force constants", "known_error": "In our tests near 300 K, some in PBEsol, crystals that were too anharmonic for this method or had imaginary modes came out at 0.3 to 4 times the measured value."}, "notes": ["Se and S are ordered here on sites with like surroundings, over which a real sample may mix them at random. The conductivity is the ordered model's. Scattering by disorder is left out, so the disordered alloy's may be several times lower, above all where it mixes unlike masses.", "Wavevectors q are in the reciprocal axes of the conventional cell.", "The remaining notes are on the crystal's structure and ground state.", "r²SCAN+rVV10 puts Cu's and Ag's filled d levels too high, so such a compound's gap is typically 0.6 to 1.1 eV too narrow, and can close."], "caution": "Some of these results are doubtful; see the notes after them.", "structure": {"cell": {"a": 10.651, "b": 7.109, "c": 6.9, "beta": 130.51}, "sites": [["Ag", "4c", 0.1905, 0, 0.1749], ["Ba", "2a", 0, 0.4958, 0], ["Ge", "2b", 0, 0.0167, 0.5], ["Se", "4c", 0.1592, 0.8143, 0.4641], ["S", "4c", 0.16, 0.1948, 0.8474]], "relaxed_in": "r²SCAN+rVV10", "starting_structure": "a calculated one from the Open Quantum Materials Database"}, "values": {"conductivity_W_per_m_K": null}, "ground_state": {"method": "r²SCAN+rVV10", "program": "dft", "energy_above_hull_meV_per_atom": 4, "magnetic_order": "none"}, "notes_on_the_results": {"notes": ["The conductivity isn't settled, since at 600 K the calculated widths of its phonons are on average 21.6% of their frequencies, counting none as over 100%, and we trust this perturbation theory only up to 8%. Without four-phonon scattering, whose calculated rates are unsure once they are so high, the mean width would be 7.2%. The fitted force constants give no imaginary phonon.", "The solution itself came to 0.38 W/(m K), as a mean over directions. That and the figures below may be far off, and count as no values. In our tests, crystals that were too anharmonic mostly came out at 0.4 to 0.9 times their measured conductivities, but CuI at 4 times. The force constants were fitted to the forces in 178 randomly displaced supercells, with Born charges found by perturbation theory with r²SCAN.", "By direction, the solution came to 0.37 W/(m K) along a, 0.30 along b and 0.52 along c, and its principal values are 0.30, 0.31 and 0.53. The lowest lies along b.", "The heat capacity is 1.64 MJ/(m³ K). In displacements as large as classical thermal motion's, the cubic forces are 30% of the harmonic ones. The strongest bonds set that figure, which says little of a loosely held atom. Over all the modes, most of which carry little heat, the phonons' widths are on average 21.6% of their frequencies, and would be 7.2% without four-phonon scattering. Four-phonon collisions make 35% of the scattering of those that carry the heat.", "Half of the heat is carried by phonons below 28 cm⁻¹, and nine tenths below 144, in a spectrum that reaches 395 and whose widest gap runs from 291 to 367. Half is carried by free paths of over 3.6 nm, in modes that hold 0.79% of the heat capacity. Half is carried by phonons that are faster than 1.6 km/s, and half by those that live longer than 2.2 ps. These medians follow whichever modes still carry the heat, so more scattering can raise them.", "By frequency, in steps of 25 cm⁻¹ from zero, the shares of the heat are 46, 18, 10, 6, 5, 6, 3, 1, 0 and 1%, with 4% above 250. By branch, counted from the lowest at each wavevector, the first 6 carry 24, 25, 15, 0, 1 and 2%, and the other 18 together 33%.", "These are the 8 modes with the largest shares of the heat on this mesh of 1,386 wavevectors, each with its number of equivalent wavevectors, its frequency, speed and lifetime, and their joint share: branch 3 at q = (3/77, 0, −1/11), ×2, 20 cm⁻¹, 4.1 km/s, 7.8 ps, 3.4%; branch 3 at q = (2/11, 0, −1/11), ×2, 21 cm⁻¹, 3.8 km/s, 7.4 ps, 3.2%; branch 1 at q = (1/7, 0, 0), ×2, 9 cm⁻¹, 1.7 km/s, 25 ps, 2.0%; branch 1 at q = (3/77, 0, −1/11), ×2, 9 cm⁻¹, 1.8 km/s, 23 ps, 2.0%; branch 2 at q = (3/77, 1/9, −1/11), ×4, 12 cm⁻¹, 1.7 km/s, 11 ps, 1.7%; branch 3 at q = (1/7, 0, 0), ×2, 18 cm⁻¹, 2.8 km/s, 6.4 ps, 1.6%; branch 3 at q = (2/11, 1/9, −1/11), ×4, 28 cm⁻¹, 3.6 km/s, 2.2 ps, 1.4%; branch 2 at q = (2/11, 1/9, −1/11), ×4, 14 cm⁻¹, 1.8 km/s, 8.7 ps, 1.4%. The modes nearest Γ also stand for the longer waves that the mesh misses, so their shares, and those of the lowest frequencies, depend on the mesh. The four-phonon rates are sampled at random, so the lifetime and share of a mode that is scattered mostly that way can be far off.", "It would be 42% higher without four-phonon scattering, the same with one isotope of each element, and the same by relaxation times. Tunnelling between modes gives 50% of it, or 0.19 W/(m K), which is left out of the shares of the heat above. Our own correction for the longest sound waves, which phono3py's mesh samples poorly, gives 6% of the conductivity. In grains of 100 nm, whose walls scatter every phonon, it is 0.36 W/(m K), or 95% as much. That includes 0.19 W/(m K) of tunnelling, which was calculated again with the walls' scattering added to the modes' widths. Of the heat in those grains, tunnelling aside, half is carried below 29 cm⁻¹ and nine tenths below 152, and the lowest three branches carry 60%. With tunnelling, the conductivity within such a grain is 0.36 W/(m K) along a, 0.29 along b and 0.50 along c. Tunnelling isn't calculated again for the mean values without four-phonon scattering and with one isotope of each element, but is held at 0.19 W/(m K).", "By the fitted force constants, the lowest optical mode at Γ is 39 cm⁻¹, with 38% of its kinetic energy on Ag, 36% on Ba and 22% on Se; and the lowest mode of the waves that double the cell, at the zone-boundary point q = (1, 0, 0), is 31 cm⁻¹, with 99% of its kinetic energy on Ag. Under 40 cm⁻¹ the fit can be off by tens of cm⁻¹, and can hide a weak instability. A mode can be low because its atoms are heavy, so these shares needn't show which atom is held most loosely.", "At 600 K its phonons are strongly damped. Heat then also shifts their frequencies, which is left out, and can change the value by a third or more.", "A separate calculation of its harmonic spectrum, by frozen waves, found no imaginary mode at its own wavevectors."]}, "run_times": {"this_property": ["Drawing of randomly displaced supercells: 1 s on 4 vCPUs (AMD EPYC).", "r²SCAN+rVV10 single point, 140 runs: from 7 s (32 atoms, 9 k-points) to 18 s (40 atoms, 12 k-points) on 16 vCPUs, summing to 25 min.", "r²SCAN+rVV10 single point, 42 runs (24 atoms): from 14 s to 20 s (both of those: 12 k-points) on 4 vCPUs (AMD EPYC), summing to 13 min.", "r²SCAN DFPT permittivity and Born charges with their ground state (8 atoms, 192 k-points, further k-points of its own for the field's response): 59 s on 16 vCPUs (AMD EPYC).", "phono3py and FourPhonon, phonon Boltzmann transport with three-phonon scattering and randomly sampled four-phonon processes, after a fit of force constants to given forces (8 atoms, 1,386 three-phonon q-points): 5.9 min on 16 vCPUs (AMD EPYC).", "Together these used 9.4 vCPU-hours."]}}